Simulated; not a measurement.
{"formula": "LaSi2", "space_group": "C2/m", "property": "plasma frequency and Fermi velocity", "method": {"name": "r²SCAN", "program": "The DFT code and BoltzTraP2 26.3.1", "known_error": "In our tests on 28 metals, its plasma frequencies missed the measured ones by 13% in the median and were mostly too high, most of all in the magnets Fe and FeSn, at 1.7 and 2.6 times the measured."}, "notes": ["BoltzTraP2 interpolated the bands from 3793 irreducible k-points. The sums over the Fermi surface are at 300 K, without spin–orbit coupling. The plasma frequency is Drude's, unscreened. All electrons are taken to have one mean free path λ, which isn't calculated. Correlations that make electrons heavier are left out."], "caution": "The crystal's structure or ground state is in some doubt; see the notes after the results.", "structure": {"cell": {"a": 11.22, "b": 3.946, "c": 6.273, "beta": 102.4}, "sites": [["La", "4i", 0.1762, 0, 0.2166], ["Si", "4i", 0.0888, 0, 0.6556], ["Si", "4i", 0.4486, 0, 0.1515]], "relaxed_in": "r²SCAN", "starting_structure": "a calculated one from the Alexandria database"}, "values": {"plasma_frequency_eV": 2.39, "rms_fermi_velocity_1e5_m_per_s": 4.79, "resistivity_times_mean_free_path_1e-16_ohm_m2": 43.2, "lowest_plasma_frequency_eV": 2.06, "highest_plasma_frequency_eV": 2.6, "resistivity_times_mean_free_path_along_best_axis_1e-16_ohm_m2": 37.4, "resistivity_times_mean_free_path_along_worst_axis_1e-16_ohm_m2": 55.8}, "ground_state": {"method": "r²SCAN", "program": "dft", "energy_above_hull_meV_per_atom": 91, "magnetic_order": "none"}, "notes_on_the_results": {"notes": ["The plasma frequency is 2.60 eV along b, 2.49 at 3° from c and 2.06 at 3° from the normal to the bc plane, with a root mean square of 2.39. On their own k-mesh, these sums have 0.22 states per eV and atom at the Fermi level.", "The resistivity times λ is 37.4 × 10⁻¹⁶ Ω m² along b, 40.3 along c and 55.8 normal to the bc plane, with a harmonic mean of 43.2.", "The remaining notes are on the crystal's structure and ground state.", "The crystal lies 91 meV per atom above another structure of this formula, one from the Materials Project in space group I4_1/amd."]}, "run_times": {"this_property": ["r²SCAN single point with band energies, 8 runs (6 atoms, 360 k-points): from 7 s (bands at 163 k-points) to 24 s (bands at 320 k-points) on 16 vCPUs (Intel Xeon), summing to 2.0 min.", "BoltzTraP2, band interpolation and Boltzmann transport, 3 runs (6 atoms, 4 bands): from 5 s (163 irreducible k-points) to 8 s (1,171 irreducible k-points) on 4 vCPUs (AMD EPYC), summing to 19 s.", "BoltzTraP2, band interpolation and Boltzmann transport (6 atoms, 4 bands, 3,793 irreducible k-points): 31 s on 32 vCPUs (AMD EPYC).", "Together these used 50 vCPU-minutes."]}}